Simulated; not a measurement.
{"formula": "RhPt6Au", "space_group": "P4/mmm", "property": "orbital make-up of the electronic states", "method": {"name": "r²SCAN, with Löwdin's projections of the states", "program": "our DFT code", "known_error": "In our tests on 61 crystals, our DFT code and VASP agreed within 0.05 eV on a centre and 1 point on a share nine times in ten, but another choice of orbitals often changes a share by 10 to 60% of itself, and typically moves a centre by 0.1 eV, or by 0.3 for an early metal's d and 0.7 for a metal's p."}, "notes": ["Our DFT code projects the states on free atoms' orbitals, made orthogonal by Löwdin's method, and our own script averages over energy, so counts and shares are approximate.", "A shell's centre is the mean energy of the middle 80% of its filled states, over all its element's atoms, and its marks are the means around their 10% and 90% points. Its count includes its share of the bonds, so a formally empty shell has one too.", "Energies are from the Fermi level, and states are counted down to −12 eV. A shell may have gaps between its marks, so its centre is a mean and needn't be a level. Weight in a distant band can pull a mark far out, and the centre too.", "Densities of states are of both spins, and are converged to about 5%, except beside narrow peaks and in dips. Those at the Fermi level are averaged over about 0.1 eV, so beside a steep edge they take in its tail.", "The rest of the states lies in shells that aren't named, such as most elements' outer s, or in no orbital, as between the atoms. Most metals' empty p shells aren't projected on, so their neighbours' counts and shares take in part of that weight.", "These states are calculated without spin–orbit coupling, which would split Au 5d and Pt 5d.", "The remaining notes are on the crystal's structure and ground state.", "The magnetic orders were compared without spin–orbit coupling, which is strong on Rh, and can change which is lowest.", "r²SCAN can give a metal moments that are too large, or that the real one lacks, and can choose the wrong order."], "structure": {"cell": {"a": 3.953, "c": 7.9}, "sites": [["Rh", "1a", 0, 0, 0], ["Pt", "1c", 0.5, 0.5, 0], ["Pt", "1d", 0.5, 0.5, 0.5], ["Pt", "4i", 0, 0.5, 0.2428], ["Au", "1b", 0, 0, 0.5]], "relaxed_in": "r²SCAN", "starting_structure": "a calculated one from the Alexandria database"}, "values": {"filled_shells": {"Rh 4d": {"electrons_per_atom": 8.1, "centre_eV": -2.85, "lower_mark_eV": -5.8, "upper_mark_eV": -0.5}, "Pt 5d": {"electrons_per_atom": 8.9, "centre_eV": -3.31, "lower_mark_eV": -6.0, "upper_mark_eV": -0.7}, "Au 5d": {"electrons_per_atom": 9.7, "centre_eV": -4.42, "lower_mark_eV": -6.4, "upper_mark_eV": -1.4}}, "states_at_the_fermi_level_per_eV_per_atom": 1.02, "mean_states_per_eV_per_atom_in_ranges_from_the_fermi_level": {"−1.5 to 0 eV": 1.29, "−0.3 to 0 eV": 1.23, "0 to 0.3 eV": 0.98, "0 to 1.5 eV": 0.58}, "shares_at_the_fermi_level_percent": {"Pt 5d": 75, "Rh 4d": 15, "Au 5d": 4, "the rest": 6}, "states_at_the_fermi_level_per_eV_per_atom_of_its_element": {"Rh 4d": 1.21, "Pt 5d": 1.02, "Au 5d": 0.29}}, "ground_state": {"method": "r²SCAN", "program": "our DFT code", "energy_above_hull_meV_per_atom": 25, "magnetic_order": "ferromagnetic"}, "notes_on_the_results": {"notes": ["Within 1.5 eV of the Fermi level the density of states, per eV and atom and averaged over about 0.1 eV, is highest (1.49) at −0.50 eV. Within 1.5 eV of the Fermi level it is lowest (0.27) at the upper end of that range."]}, "run_times": {"this_property": ["Our DFT code, r²SCAN single point with density of states (8 atoms, 405 k-points, 2,601-point k-mesh for the density of states, spin-polarised): 40 s on 16 vCPUs (AMD EPYC)."]}}